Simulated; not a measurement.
{"formula": "CaCuAs", "space_group": "P6_3/mmc", "property": "point defect", "of": {"defect": "Se on As's site"}, "method": {"name": "HSE06 supercell at one k-point, with the atoms held where r²SCAN left them after a search in PBEsol, and corrected for its size", "program": "VASP 6.6.1, with our DFT code for the band gap and the permittivities, and pydefect 0.10.1 for the correction"}, "notes": ["Charges from +1 to −1 were calculated, in a supercell of 48 atoms whose images lie 10.7 Å apart. There, at one mean-value k-point, away from Γ, VASP relaxed ten defect structures with PBEsol, and then, with r²SCAN, the best at each charge that the defect held. A relaxation stops, often at its first step in the second functional, once it is predicted to gain under 4 meV more in the first or 8 meV in the second, and that gain is counted. One that runs out of steps may have up to 50 meV left. The size correction (after Kumagai and Oba) uses a static permittivity of 20 to 22 by axis.", "Only the nearest neighbours are listed, so longer bonds may be left out.", "A shallow level's depth isn't the hybrid's own, since the model takes its mass and permittivity from the study in r²SCAN."], "caution": "Some of these results are doubtful; see the notes after them.", "structure": {"cell": {"a": 4.158, "c": 7.945}, "sites": [["Ca", "2a", 0, 0, 0], ["Cu", "2c", "1/3", "2/3", 0.25], ["As", "2d", "1/3", "2/3", 0.75]], "relaxed_in": "r²SCAN", "starting_structure": "a calculated one from the Materials Project"}, "values": {"host_band_gap_eV": 0.52, "stable_charges": [1, 0], "transition_levels": [{"charges": "+1/0", "above_valence_band_eV": 0.49, "below_conduction_band_eV": 0.02, "kind": "shallow donor"}]}, "ground_state": {"method": "r²SCAN", "program": "our DFT code", "energy_above_hull_meV_per_atom": 0, "magnetic_order": "none"}, "notes_on_the_results": {"notes": ["VASP then ran HSE06 on two of the defect's structures and on the perfect cell, with the atoms held. Those are the states that were stable in r²SCAN or might become so, and the hybrid hasn't tested any other charge. The valence-band top is the perfect cell's highest level, moved by r²SCAN's step from its k-point to the true top, and the gap of 0.5 eV is HSE06's by our DFT code.", "As the Fermi level rises through the gap, the defect's charge goes from +1 to 0. (+1/0) is shallow: no deeper state of its electron was found, and a hydrogen-like model with a calculated band mass of 0.73 free-electron masses binds it by roughly 0.023 eV. No negative state was found to be stable in the gap.", "Counting from the valence-band top, the study from r²SCAN's energies, in the same gap, has (+1/0) shallow, about 0.023 eV from the conduction-band bottom by a hydrogen-like model.", "At a charge of +1, it has 3 Cu at 2.46 Å and 6 Ca at 3.16 Å, where As had 3 Cu at 2.40 Å and 6 Ca at 3.12 Å.", "In HSE06 some of the charge is in a band at a charge of 0, so that state is left out.", "At a charge of −1 the extra electrons spread widely from each of the search's usual starting structures that settled in PBEsol, whose conduction band lies too low. So four distorted starting structures were relaxed again at a k-point where that band lies 0.09 eV higher. None gave a settled structure with those electrons localised in the gap. A DX centre isn't ruled out.", "These further numbers aren't settled. A state at a charge of 0 isn't counted, since some of the charge is in a band. If it is counted, then by HSE06's own states, at +1 and 0, (+1/0) lies 0.03 eV inside the conduction band. The energy of so spread an electron depends on the cell. At its one k-point, the perfect crystal's lowest empty level lies 0.31 eV above the conduction-band bottom, and the electron gains up to 0.14 eV by exchange with itself.", "The remaining notes are on the crystal's structure and ground state.", "In r²SCAN, a gap as narrow as this crystal's is often half the real one, or less."], "on_the_method": {"known_error": "Twenty donors' levels were 0.13 eV from measured ones on average, but the eight deeper than 0.1 eV were 0.3 off and the worst 1.2."}}, "run_times": {"this_property": ["Our DFT code, r²SCAN single point (6 atoms, 108 k-points): 4 s on 4 vCPUs (AMD EPYC).", "Our DFT code, HSE06 single point with band energies (6 atoms, 196 k-points, bands at 2 k-points): 40 s on 16 vCPUs (AMD EPYC).", "Our DFT code, r²SCAN single point with band energies (6 atoms, 196 k-points, bands at 4 k-points): 6 s on 4 vCPUs (AMD EPYC).", "Our DFT code, r²SCAN DFPT Γ-point phonons, permittivity and Born charges with their ground state (6 atoms, 256 k-points, further k-points of its own for the field's response): 41 s on 16 vCPUs (AMD EPYC).", "pydefect, finite-size charge corrections, 10 runs: 2 to 3 s each on 4 vCPUs, summing to 22 s.", "Its runs, timed or not, include those on the perfect crystal, and the semilocal search for the defect's structures."]}}